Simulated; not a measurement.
{"material": "amorphous As₂₆Te₅₀Se₂₄", "nominal_atomic_percent": {"As": 26.0, "Se": 24.0, "Te": 50.0}, "how_its_cells_were_made": "A learned potential (a NEP) cooled 6 melts of about 100 atoms (starting temperature 1200 K) at 0.7 K/ps, under 0.3 GPa, and another, PET-MAD, annealed them. VASP, in r²SCAN+rVV10 without spin, then relaxed each glass's atoms and volume at 0 K. The melts were cooled under a load, which was chosen to bring six trial glasses near their measured densities. So fast a quench leaves more disorder than a real glass has, and the composition may really crystallise or unmix.", "cell": "Number 2 of 6. One cell's values scatter about the glass's.", "atoms_in_the_cell": {"As": 26, "Se": 24, "Te": 50}, "structure": {"method": "A learned potential's quench, last relaxed in r²SCAN+rVV10 by our DFT code.", "cubic_cell_side_angstrom": 14.854, "positions_angstrom": {"As": [[6.78, 3.71, 1.76], [12.41, 5.78, 13.65], [13.97, 6.39, 7.01], [7.19, 0.26, 11.55], [11.37, 9.67, 0.6], [14.69, 4.76, 13.33], [5.94, 5.54, 13.58], [8.95, 6.35, 3.01], [8.36, 10.3, 13.78], [9.48, 6.78, 12.6], [8.9, 1.0, 8.67], [12.06, 13.74, 8.86], [1.56, 11.73, 2.71], [3.67, 7.85, 11.42], [7.12, 8.36, 8.37], [13.32, 7.4, 0.44], [12.08, 1.37, 5.67], [14.3, 10.37, 2.69], [11.42, 1.39, 11.35], [2.36, 13.76, 12.68], [12.7, 0.53, 3.41], [1.76, 8.72, 0.68], [4.82, 1.79, 3.73], [5.22, 5.71, 4.55], [13.24, 2.38, 0.29], [14.63, 14.0, 4.09]], "Se": [[3.01, 13.33, 6.92], [4.77, 11.65, 11.81], [0.72, 12.0, 12.81], [4.45, 14.28, 3.41], [8.83, 3.93, 3.09], [2.05, 13.97, 10.31], [14.17, 1.6, 6.81], [9.98, 11.59, 0.19], [10.92, 9.34, 2.98], [14.25, 8.51, 5.88], [8.29, 6.42, 5.33], [10.45, 14.08, 11.36], [7.7, 4.11, 14.39], [5.8, 5.9, 2.19], [5.29, 6.94, 8.16], [13.34, 11.11, 0.61], [8.29, 8.27, 0.16], [13.28, 11.92, 4.21], [11.14, 1.92, 8.96], [2.87, 2.41, 5.01], [2.69, 10.99, 0.72], [1.36, 6.43, 7.93], [0.58, 13.71, 1.79], [14.1, 2.26, 2.56]], "Te": [[10.89, 5.42, 10.78], [6.13, 10.9, 8.1], [12.95, 11.33, 9.61], [7.66, 8.92, 5.82], [6.04, 9.14, 11.64], [0.44, 6.69, 11.65], [6.03, 11.69, 1.99], [11.66, 3.94, 5.22], [0.9, 0.97, 13.58], [0.53, 5.74, 0.83], [8.23, 12.46, 3.6], [12.03, 9.73, 6.6], [6.41, 12.94, 13.3], [13.13, 12.73, 12.07], [11.3, 8.28, 8.76], [9.97, 13.19, 7.26], [14.41, 8.8, 13.31], [8.66, 0.26, 3.02], [5.98, 14.37, 9.35], [14.29, 4.77, 4.94], [8.53, 2.36, 6.45], [1.91, 3.97, 8.13], [9.73, 5.94, 8.34], [3.67, 1.07, 9.63], [4.2, 3.84, 12.47], [5.14, 13.07, 5.56], [4.6, 8.35, 4.66], [5.27, 0.74, 13.24], [1.02, 3.02, 10.57], [11.19, 4.0, 0.25], [5.48, 3.74, 9.43], [11.54, 6.88, 3.25], [9.34, 0.54, 0.36], [5.72, 2.32, 6.19], [3.29, 3.89, 0.33], [7.8, 2.86, 10.53], [3.29, 9.31, 7.78], [7.15, 6.34, 11.35], [3.95, 8.34, 14.03], [2.37, 9.92, 10.42], [14.04, 0.61, 10.88], [12.02, 0.08, 14.83], [14.14, 13.92, 7.16], [9.91, 9.25, 11.86], [6.49, 9.01, 2.06], [2.71, 1.27, 0.91], [8.56, 11.84, 9.23], [2.67, 4.89, 4.09], [1.65, 11.17, 6.55], [2.12, 7.99, 3.33]]}}, "density": {"method": "The volume that VASP's r²SCAN+rVV10 gave after the learned potential's quench.", "known_error": "It was about 4% under the measured density in 32 chalcogenide glasses and films.", "g_per_cm3": 5.18}, "thermal_conductivity": {"method": "Calculated by the harmonic theory of Allen and Feldman, in r²SCAN+rVV10 without spin, by our plane-wave PAW DFT code. That relaxed the cell's atoms again at its volume, to 0.003 eV/Å, and found its force constants by perturbation theory, at 300 eV and Γ. They were interpolated to 4×4×4 wavevectors. The long-ranged forces of the Born charges are left out in this cell, where the filled and empty levels at that k-point, which may be a defect's, lie within 0.5 eV, and the levels there are smeared by 0.05 eV. A mode's diffusivity sums its couplings to the others by the heat flux, and we gave that sum's delta function a Gaussian's standard deviation of 0.29 meV, which is four spacings of the lower half of the modes. The modes have Bose–Einstein statistics, and the structure is frozen at every temperature. Anharmonicity, the long free paths of sound waves, any electrons' heat and a film's interfaces are left out.", "known_error": "It usually reads low, and it failed its check on changes. For about 35 chalcogenide glasses and films at room temperature, it gave a median of about 0.75 of the measured value, and 0.6 to 1.15 for eight in ten. Most bulk selenides read about 0.7, as did Ge₂Sb₂Te₅, the best-measured film, while one laboratory's films and two Te-rich glasses mostly read high. It followed the changes among bulk Ge–Ga–Se glasses, but among like tellurides it did worse than assuming none. Other temperatures are unchecked, and many such glasses soften or crystallise below 600 K.", "at_300_k_w_per_m_k": 0.128, "along_x_y_and_z_at_300_k_w_per_m_k": [0.129, 0.134, 0.122], "by_temperature_w_per_m_k": {"100 K": 0.121, "150 K": 0.125, "200 K": 0.127, "250 K": 0.128, "300 K": 0.128, "400 K": 0.129, "500 K": 0.129, "600 K": 0.129}}, "run_times": ["r²SCAN+rVV10 relaxation, perturbation theory and Allen–Feldman sums in our DFT code (100 atoms): 2,813 s on 16 vCPUs (AMD EPYC)."]}